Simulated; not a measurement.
{"formula": "NbRhGe", "space_group": "F-43m", "property": "point defect", "of": {"defect": "Sb on Ge's site"}, "method": {"name": "r²SCAN supercell at one k-point, searched from several starting structures in PBEsol, corrected for its size, and set against HSE06's band edges", "program": "VASP 6.6.1, with our DFT code for the band edges and the permittivity, and pydefect 0.10.1 for the correction"}, "notes": ["Charges from +1 to −1 were calculated, in a supercell of 48 atoms whose images lie 10.3 Å apart. There, at one mean-value k-point, away from Γ, VASP relaxed ten defect structures with PBEsol, and then, with r²SCAN, the best at each charge that the defect held. A relaxation stops, often at its first step in the second functional, once it is predicted to gain under 4 meV more in the first or 8 meV in the second, and that gain is counted. One that runs out of steps may have up to 50 meV left. The size correction (after Kumagai and Oba) uses a static permittivity of 29.", "Only the nearest neighbours are listed, so longer bonds may be left out.", "The remaining notes are on the crystal's structure and ground state.", "In an intermetallic compound, boride, carbide or silicide of a transition metal, the gap in r²SCAN can be too wide as well as too narrow."], "caution": "Some of these results are doubtful; see the notes after them.", "structure": {"cell": {"a": 5.94}, "sites": [["Nb", "4a", 0, 0, 0], ["Rh", "4c", 0.25, 0.25, 0.25], ["Ge", "4b", 0.5, 0.5, 0.5]], "relaxed_in": "r²SCAN", "starting_structure": "a guess, made by putting other elements into a known structure and scaling its cell"}, "values": {"host_band_gap_eV": 1.34, "stable_charges": [1, 0], "further_charges_may_be_stable": true, "transition_levels": [{"charges": "+1/0", "above_valence_band_eV": 1.34, "below_conduction_band_eV": 0.0, "kind": "shallow donor"}], "formation_energy_with_fermi_level_at_valence_band_top_eV": {"+1": -0.74, "0": 0.59}, "formation_energy_with_fermi_level_in_mid_gap_eV": -0.07, "growth_for_these_energies": {"favours_the_defect": "most", "chemical_potentials_from_elements_at_0_K_eV": {"Sb": -0.87, "Ge": -1.04}, "in_equilibrium_with": ["solid Nb₅Ge₃ from Alexandria", "solid NbRh₃ from the Materials Project", "solid Nb₄Rh₅Sb₅ from OQMD"]}}, "ground_state": {"method": "r²SCAN", "program": "our DFT code", "energy_above_hull_meV_per_atom": 7, "magnetic_order": "none"}, "notes_on_the_results": {"notes": ["Aligned by the mean electrostatic potential, HSE06's valence-band top lies 0.30 eV below r²SCAN's, and its conduction-band bottom 0.17 eV above r²SCAN's, whose gap is 0.87 eV with the supercell's settings. Unless it is said below, a deep level stays put while those edges move, so its depth changes by that edge's shift.", "The level (+1/0) is shallow: no deeper state of its electron was found by a search that began in PBEsol, and a hydrogen-like model with a calculated band mass of 0.24 free-electron masses binds it by under 0.01 eV.", "At a charge of +1, it has 4 Rh at 2.61 Å and 6 Nb at 3.02 Å, where Ge had 4 Rh at 2.57 Å and 6 Nb at 2.97 Å.", "This method can miss carriers that trap themselves on low-spin Co in its oxides, so it may miss one on Rh here, and a shallow level may in truth be deep. At a charge of −1 the extra electrons spread widely from each of the search's usual starting structures that settled in PBEsol, whose conduction band lies too low. So four distorted starting structures were relaxed again at a k-point where that band lies 0.58 eV higher. None gave a settled structure with those electrons localised in the gap. A DX centre isn't ruled out.", "With the Fermi level less than 0.74 eV above the valence-band top its energy is below zero, so it would form until it had pushed the Fermi level back.", "The remaining notes are on the crystal's structure and ground state.", "The crystal lies 7 meV per atom above another structure of this formula, one from the Materials Project in space group Pnma."], "on_the_method": {"known_error": "Twenty donors' levels were 0.15 eV from measured ones on average, but the seven deeper than 0.1 eV were 0.4 off and the worst 1.4; formation energies were 0.5 eV off for Schottky and Frenkel pairs, nearly all in halides, and a like calculation of neutral oxygen vacancies was 0.8 eV off."}}, "run_times": {"this_property": ["Our DFT code, r²SCAN single point (3 atoms, 6×6×6 k-mesh): 5 s on 4 vCPUs (Intel Xeon).", "Our DFT code, HSE06 single point with band energies (3 atoms, 7×7×7 k-mesh, bands at 3 k-points): 23 s on 16 vCPUs (Intel Xeon).", "Our DFT code, r²SCAN single point with band energies (3 atoms, 7×7×7 k-mesh, bands at 4 k-points): 6 s on 4 vCPUs (Intel Xeon).", "Our DFT code, r²SCAN DFPT Γ-point phonons, permittivity and Born charges with their ground state (3 atoms, 432 k-points, 1,024-point k-mesh for the density and further k-points of its own for the field's response): 32 s on 4 vCPUs (Intel Xeon).", "pydefect, finite-size charge corrections, 9 runs: 2 s each on 4 vCPUs (AMD EPYC), summing to 18 s.", "Its runs, timed or not, include those on the perfect crystal, and any on an element, but not those behind its hull of competing phases."]}}